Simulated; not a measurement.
{"material": "amorphous SiO₂/largely crystalline HfO₂ with an oxide layer of 50% Al and 50% Sn", "family": "dipole layers between amorphous silica and largely crystalline hafnia", "design": {"dopant": "Al", "codopant": "Sn", "share": 50}, "added_cations_1e14_per_cm2": {"Al": 3.63, "Sn": 3.63}, "method": "Learned potentials made this structure. NEP89 quenched the two films, and PET-MAD relaxed them, and then, with every mass set to 25 u, melted the middle of the stack at 5000 K, held it at 3200 K for 4.5 ps, cooled it to 1400 K in 9 ps and then to 100 K, and relaxed it. r²SCAN at 500 eV (PAW, Γ point, dipole correction) then relaxed it for up to 12 steps, towards 0.12 eV/Å. Atoms tagged 0 stayed where the potentials put them, and those tagged 2 moved as one body. The undoped stacks' and crystalline oxides' values were calculated beforehand in the DFT code, with the same PAW files. A threshold shift is the vacuum step of a blank, which is the same stack with a layer of HfO₂, less this stack's.", "check_against_measurements": "This method missed its check: for six elements, differences between mean shifts were 0.32 V off, where 0.25 was allowed and predicting no change gives 0.44. That supports a large change's direction, and not its size. The other quantities are unchecked. Measured with Al alone, in other stacks: +40 mV for each 10¹⁴/cm² (Suarez-Segovia et al., IEEE Electron Device Letters), and +0.12 V for 0.56 nm of its oxide (Zheng et al., IEEE Transactions on Electron Devices, 2022). No measured shift was compared for Sn.", "limits": "There is no silicon channel, gate metal or fixed charge, and the layer was put at the interface by hand. The potentials have no explicit long-range electrostatics. PET-MAD's energies favour large dipoles more than r²SCAN's do, so it probably exaggerates differences between layers. The slab's free faces can set its gap. The melt's height is fixed by an assumed volume for each oxide, which the added thickness mostly repeats.", "note": "This is one small glass. Its step scatters from glass to glass by 0.6 to 1.2 V, depending on the layer, so only the mean of many is a prediction. A state's shares are as the DFT code divides it among the atoms, and another division would give other shares.", "zero_of_the_shifts": "The blank only adds HfO₂ to HfO₂, which should shift nothing, yet its vacuum step lies 0.26 ± 0.05 V from that of the stack with no layer, for an unknown cause. So the zero of these shifts is unsure by about that much, and those from the blank were mostly more negative than the measured ones.", "threshold_shift_of_all_cells_V": {"mean": 0.034, "standard_error": 0.079, "cells": 118, "mean_from_the_stack_with_no_layer": 0.298}, "r2SCAN": {"vacuum_step_hafnia_less_silica_eV": -1.327, "slab_gap_eV": 3.339, "highest_filled_state_shares": {"Si": 0.01, "O": 0.95, "Hf": 0.01, "Sn": 0.01, "Al": 0.02}, "lowest_empty_state_shares": {"Si": 0.05, "O": 0.6, "Hf": 0.02, "Sn": 0.3, "Al": 0.04}, "threshold_shift_V": 0.061, "largest_force_left_eV_per_angstrom": 0.104, "dopants": {"Al": {"effective_coordination_number": 4.39, "oxygen_bond_angstrom": 1.811, "share_of_its_oxygens_on_Si": 0.35, "share_of_its_oxygens_on_Hf": 0.47}, "Sn": {"effective_coordination_number": 4.61, "oxygen_bond_angstrom": 2.006, "share_of_its_oxygens_on_Si": 0.44, "share_of_its_oxygens_on_Hf": 0.33}}, "Si_O_Si_bridges": 42, "oxygens_on_one_Si": 12, "O_O_bonds": 0}, "structure_from_the_learned_potentials": {"cell_angstrom": [10.5, 10.5, 29.0], "elements": "Si O Si O O O O O O Si O O Si O O O Si O O O Si O O O Si O O O O O Si O Si Si Si Si Si Si O O O O O Si Si O O O Si O O Si O Si Si O O Si O Si O O O O Si O O O O O Si O O O O Hf O O O O Hf O O Hf O Hf Hf O O O O O Hf O Hf O Hf O Hf Hf Hf O Hf O Hf O Hf O Hf O O Hf O O Hf O Hf O O O O O O Hf Hf Hf Hf O O O O Hf O O O O O O O O O Hf O O Sn Al O O O O Sn Al O Al Sn O O O O O O O O Al O Sn", "tags": "1101011001111011100000001111101011110001110010010010100110011011100100011222211212221212111121121112121222112221121122111211122112222222111122121111111111111111111111", "positions_angstrom": [[7.032, 1.262, 14.424], [7.705, 1.937, 13.11], [9.562, 9.841, 6.617], [6.182, 7.24, 10.68], [8.583, 8.67, 6.009], [9.946, 2.624, 11.837], [1.175, 0.79, 10.977], [3.155, 3.699, 8.172], [9.185, 4.072, 5.912], [3.364, 5.056, 11.488], [3.774, 0.96, 9.731], [9.0, 8.041, 11.936], [6.446, 8.429, 9.581], [2.905, 9.26, 7.905], [2.507, 9.206, 10.374], [3.669, 3.458, 11.369], [3.566, 9.848, 9.301], [1.441, 1.63, 7.608], [7.373, 2.01, 6.092], [2.531, 6.176, 7.622], [7.741, 3.559, 6.543], [5.068, 5.57, 7.902], [2.299, 7.861, 5.682], [6.284, 1.317, 8.363], [1.096, 9.706, 10.961], [1.318, 3.064, 9.956], [9.022, 0.148, 11.882], [1.96, 5.373, 12.143], [8.042, 0.954, 15.643], [8.574, 0.166, 7.634], [5.626, 3.658, 15.685], [7.752, 3.458, 8.199], [10.108, 8.276, 13.133], [6.937, 2.493, 9.267], [4.415, 2.073, 10.847], [8.63, 1.708, 11.801], [7.122, 0.737, 7.107], [2.515, 6.272, 6.005], [0.587, 4.054, 7.628], [0.227, 7.029, 13.832], [5.648, 2.904, 10.138], [3.521, 5.67, 10.0], [2.121, 0.061, 5.704], [1.067, 1.28, 6.039], [5.421, 7.398, 12.11], [4.037, 5.784, 5.528], [10.129, 0.573, 5.705], [10.28, 9.279, 10.068], [3.575, 5.255, 8.457], [0.416, 9.106, 7.129], [6.316, 7.474, 13.482], [7.108, 8.424, 6.708], [10.429, 4.368, 14.055], [5.492, 5.781, 6.342], [1.964, 9.177, 6.579], [5.037, 9.14, 9.265], [4.457, 6.054, 12.397], [1.657, 3.068, 8.344], [7.347, 8.009, 8.268], [0.988, 2.327, 11.396], [4.571, 8.77, 12.079], [6.373, 9.893, 6.549], [0.839, 9.144, 12.479], [4.721, 1.176, 12.16], [8.906, 9.337, 10.943], [0.985, 2.749, 5.33], [1.237, 5.369, 5.457], [7.989, 1.993, 10.362], [6.233, 7.219, 6.076], [6.572, 4.59, 6.016], [0.334, 4.105, 6.027], [3.745, 8.289, 14.742], [0.792, 8.928, 15.997], [2.429, 8.169, 21.85], [0.666, 3.235, 23.665], [4.178, 7.055, 22.136], [5.923, 5.648, 21.651], [0.739, 9.458, 19.364], [4.148, 1.429, 20.028], [7.682, 0.428, 23.601], [5.925, 0.091, 19.502], [4.174, 3.239, 23.663], [0.672, 0.426, 23.607], [4.171, 1.804, 22.138], [6.12, 6.702, 18.062], [0.678, 7.052, 22.143], [9.402, 5.451, 19.473], [7.67, 3.238, 23.661], [0.344, 0.936, 14.918], [9.388, 6.88, 17.997], [9.058, 9.082, 14.186], [1.637, 6.254, 17.698], [9.42, 4.388, 23.238], [0.666, 1.499, 19.993], [6.06, 5.465, 19.605], [2.416, 0.392, 21.653], [9.454, 0.167, 19.482], [1.792, 2.503, 12.797], [7.851, 2.746, 18.165], [2.42, 4.387, 23.238], [2.47, 0.063, 19.544], [5.922, 2.92, 21.843], [0.599, 8.004, 17.902], [4.17, 5.679, 23.604], [0.668, 1.802, 22.136], [4.184, 8.487, 23.665], [7.639, 8.091, 18.018], [0.663, 6.851, 19.982], [5.923, 4.389, 23.232], [7.677, 8.488, 23.662], [5.928, 8.172, 21.841], [4.373, 7.882, 18.168], [4.123, 9.403, 19.714], [9.421, 5.648, 21.657], [2.193, 5.53, 19.583], [5.939, 1.563, 18.096], [9.431, 9.64, 23.234], [9.431, 8.17, 21.849], [2.553, 4.012, 18.311], [9.567, 1.487, 17.922], [2.431, 1.404, 18.057], [0.682, 8.485, 23.67], [4.791, 4.016, 19.433], [4.152, 2.589, 18.27], [0.716, 2.854, 18.304], [7.673, 1.804, 22.132], [5.93, 9.637, 23.233], [7.758, 6.776, 20.036], [2.761, 8.963, 17.495], [5.925, 0.395, 21.651], [7.669, 5.68, 23.61], [7.678, 7.055, 22.137], [4.174, 0.428, 23.606], [2.419, 2.916, 21.853], [9.426, 0.395, 21.646], [2.414, 5.644, 21.655], [7.453, 8.249, 16.062], [7.785, 1.53, 19.931], [4.052, 6.672, 19.843], [7.649, 4.234, 19.557], [0.672, 5.677, 23.615], [2.429, 9.637, 23.238], [7.73, 9.513, 19.587], [9.42, 2.922, 21.844], [0.819, 2.748, 14.526], [2.592, 4.869, 16.607], [7.466, 9.475, 10.275], [3.122, 0.218, 14.831], [5.603, 4.916, 14.676], [2.484, 5.421, 14.839], [4.355, 10.18, 13.429], [2.542, 9.289, 15.716], [6.772, 3.757, 16.819], [7.272, 8.635, 14.417], [9.649, 10.233, 15.827], [5.841, 2.24, 14.881], [5.832, 9.235, 17.938], [4.148, 3.563, 16.402], [9.361, 9.425, 17.643], [1.36, 3.42, 16.334], [3.93, 6.309, 16.772], [6.363, 10.236, 14.071], [0.612, 4.256, 19.855], [1.104, 5.564, 13.651], [9.516, 3.984, 17.971], [4.295, 6.372, 14.774]]}, "structure_after_r2SCAN": {"cell_angstrom": [10.5, 10.5, 29.0], "elements": "Si O Si O O O O O O Si O O Si O O O Si O O O Si O O O Si O O O O O Si O Si Si Si Si Si Si O O O O O Si Si O O O Si O O Si O Si Si O O Si O Si O O O O Si O O O O O Si O O O O Hf O O O O Hf O O Hf O Hf Hf O O O O O Hf O Hf O Hf O Hf Hf Hf O Hf O Hf O Hf O Hf O O Hf O O Hf O Hf O O O O O O Hf Hf Hf Hf O O O O Hf O O O O O O O O O Hf O O Sn Al O O O O Sn Al O Al Sn O O O O O O O O Al O Sn", "tags": "1101011001111011100000001111101011110001110010010010100110011011100100011222211212221212111121121112121222112221121122111211122112222222111122121111111111111111111111", "positions_angstrom": [[7.21, 1.047, 14.394], [7.879, 1.781, 13.122], [9.562, 9.841, 6.617], [6.129, 7.098, 10.562], [8.583, 8.67, 6.009], [10.028, 2.492, 11.794], [1.061, 0.637, 10.701], [3.155, 3.699, 8.172], [9.185, 4.072, 5.912], [3.367, 4.985, 11.45], [3.788, 0.929, 9.759], [9.036, 7.914, 12.044], [6.433, 8.363, 9.571], [2.905, 9.26, 7.905], [2.562, 9.12, 10.37], [3.733, 3.411, 11.368], [3.587, 9.821, 9.302], [1.441, 1.63, 7.608], [7.373, 2.01, 6.092], [2.531, 6.176, 7.622], [7.741, 3.559, 6.543], [5.068, 5.57, 7.902], [2.299, 7.861, 5.682], [6.284, 1.317, 8.363], [1.1, 9.552, 10.886], [1.356, 3.02, 9.936], [9.101, 0.016, 11.813], [1.94, 5.277, 12.049], [8.173, 0.849, 15.692], [8.574, 0.166, 7.634], [5.798, 3.418, 15.464], [7.752, 3.458, 8.199], [10.226, 8.171, 13.169], [6.976, 2.47, 9.272], [4.486, 2.035, 10.848], [8.715, 1.573, 11.758], [7.122, 0.737, 7.107], [2.515, 6.272, 6.005], [0.587, 4.054, 7.628], [0.372, 6.918, 13.848], [5.699, 2.895, 10.143], [3.526, 5.653, 9.994], [2.121, 0.061, 5.704], [1.067, 1.28, 6.039], [5.45, 7.298, 12.02], [4.037, 5.784, 5.528], [10.129, 0.573, 5.705], [10.281, 8.999, 10.063], [3.575, 5.255, 8.457], [0.416, 9.106, 7.129], [6.392, 7.295, 13.346], [7.108, 8.424, 6.708], [10.566, 4.202, 14.0], [5.492, 5.781, 6.342], [1.964, 9.177, 6.579], [5.064, 9.134, 9.235], [4.452, 5.986, 12.356], [1.657, 3.068, 8.344], [7.347, 8.009, 8.268], [1.022, 2.137, 11.264], [4.677, 8.715, 12.01], [6.373, 9.893, 6.549], [0.9, 9.046, 12.434], [4.882, 1.116, 12.121], [8.937, 9.152, 10.974], [0.985, 2.749, 5.33], [1.237, 5.369, 5.457], [8.023, 1.91, 10.349], [6.233, 7.219, 6.076], [6.572, 4.59, 6.016], [0.334, 4.105, 6.027], [3.954, 8.076, 14.688], [1.054, 8.823, 15.899], [2.688, 7.676, 21.562], [0.925, 2.742, 23.377], [4.437, 6.562, 21.849], [6.182, 5.156, 21.363], [0.956, 8.998, 19.123], [4.385, 0.965, 19.726], [7.941, -0.064, 23.314], [6.186, -0.347, 19.222], [4.433, 2.746, 23.375], [0.931, -0.066, 23.32], [4.43, 1.311, 21.85], [6.331, 6.257, 17.861], [0.937, 6.559, 21.855], [9.631, 4.944, 19.175], [7.929, 2.745, 23.373], [0.3, 0.763, 14.516], [9.629, 6.401, 17.722], [9.204, 8.963, 14.242], [1.85, 5.832, 17.424], [9.679, 3.895, 22.95], [0.909, 1.037, 19.709], [6.32, 4.947, 19.333], [2.675, -0.101, 21.365], [9.688, -0.332, 19.24], [1.925, 2.202, 12.603], [8.098, 2.242, 17.734], [2.679, 3.894, 22.95], [2.738, -0.426, 19.244], [6.181, 2.427, 21.555], [0.794, 7.581, 17.653], [4.429, 5.186, 23.316], [0.927, 1.309, 21.848], [4.443, 7.994, 23.377], [7.871, 7.602, 17.77], [0.899, 6.406, 19.7], [6.182, 3.896, 22.944], [7.936, 7.995, 23.375], [6.187, 7.679, 21.554], [4.638, 7.465, 17.979], [4.422, 8.952, 19.523], [9.68, 5.155, 21.37], [2.434, 5.111, 19.315], [6.17, 1.151, 17.812], [9.69, 9.147, 22.946], [9.69, 7.677, 21.562], [2.794, 3.579, 18.084], [9.961, 0.923, 17.544], [2.688, 0.954, 17.77], [0.942, 7.992, 23.382], [5.001, 3.547, 19.208], [4.394, 2.159, 17.996], [1.015, 2.411, 18.065], [7.932, 1.311, 21.844], [6.19, 9.144, 22.945], [8.023, 6.266, 19.756], [3.003, 8.612, 17.397], [6.184, -0.098, 21.363], [7.928, 5.188, 23.322], [7.937, 6.562, 21.85], [4.433, -0.064, 23.319], [2.678, 2.423, 21.565], [9.685, -0.098, 21.359], [2.673, 5.151, 21.367], [7.544, 7.687, 15.845], [8.094, 1.071, 19.553], [4.281, 6.218, 19.602], [7.888, 3.731, 19.186], [0.931, 5.184, 23.327], [2.688, 9.145, 22.951], [7.96, 9.028, 19.381], [9.679, 2.429, 21.557], [0.961, 2.545, 14.307], [2.821, 4.515, 16.377], [7.465, 9.305, 10.379], [3.334, 0.05, 14.803], [5.77, 4.669, 14.456], [2.672, 5.178, 14.657], [4.562, 10.114, 13.374], [2.802, 9.081, 15.648], [6.97, 3.446, 16.581], [7.444, 8.364, 14.304], [9.919, 10.147, 15.816], [5.927, 1.951, 14.73], [6.085, 8.825, 17.679], [4.345, 3.298, 16.199], [9.52, 8.945, 17.404], [1.631, 3.052, 16.096], [4.153, 5.972, 16.581], [6.584, 10.02, 14.022], [0.851, 3.814, 19.584], [1.205, 5.43, 13.612], [9.78, 3.445, 17.672], [4.486, 6.157, 14.604]]}, "run_times": ["melt and quench of 2 cells with the learned potential PET-MAD, 64 runs (166 atoms): 2,218 to 4,771 s each on 4 vCPUs (AMD EPYC, Intel Xeon).", "r²SCAN relaxation, 128 runs (166 atoms): 93 to 1,556 s each on 16 vCPUs (AMD EPYC, Intel Xeon).", "HSE06 single point, 4 runs (166 atoms): 420 to 564 s each on 16 vCPUs (AMD EPYC)."]}